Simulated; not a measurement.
{"material": "amorphous Si₀.₈Ta₀.₂O₂.₁ on 4H-SiC", "family": "amorphous insulators on GaN and silicon carbide", "design": {"channel": "4H-SiC", "host": "Si", "guest": "Ta", "share": 0.2, "nitrogen": 0}, "what": "one periodic stack of amorphous Si₀.₈Ta₀.₂O₂.₁ and 4H-SiC(0001), with two interfaces", "formula": "Ta6C120H24O75Si144", "method": "Quenched from the melt with the learned potential PET-MAD, and partly relaxed in r²SCAN with the channel's inner planes held. The barriers use this stack's line-up, HSE06 edges for the channel, and dielectric-dependent PBE0 edges for the vibrating glass. The channel is two mirrored halves, whose backs are capped with hydrogen and face each other across a gap.", "check_against_measurements": {"summary": "Barriers for holes were compared with 18 photoemission values from three groups, mostly of simple oxides on GaN. A change of insulator within one group's values was 0.63 eV off, against 1.03 eV for predicting no change, but among the metal oxides alone it was hardly better than predicting no change. Barriers for electrons failed the same check (1.6 eV off, no better than no change), and oxynitrides, the interface's own dipole and the other properties are unchecked.", "properties": {"barrier for holes": {"bar": "missed, with an error in a change of 0.63 eV, where 0.5 was allowed and predicting no change gives 1.03", "least_change_taken_as_resolved": "0.65 eV"}}, "failed": {"barrier for electrons": "an error in a change of 1.63 eV, against a bar of 0.50 and 1.60 for predicting no change"}}, "known_limit": "Against 12 measured cases on GaN and SiC, ten of this method's conduction edges were within about 0.8 eV, as often high as low. MgO's was about 3 eV too low, and that of an oxide of Al and Ti 1.5 eV too high. So a change in the barrier for electrons between insulators was no better than predicting none.", "caveats": ["By our own rule, a cell is partly crystallised if its cations' strongest Bragg peak is over half a perfect crystal's. Glassy ones have 0.15 to 0.4 of it, and some lie between.", "The hybrid's gaps of these glasses can miss those of real films by about 2 eV either way. Silica's is 9.9 eV against a measured 8.9 (Afanas'ev and Stesmans, 2000), and MgO's barriers on GaN are 2.3 eV for holes and 0.1 for electrons, against a measured 1.2 and 2.8 (Supardan and colleagues, 2019)."], "against_photoemission": "This very pair wasn't compared. In the check's SiO₂ on 4H-SiC, the insulator's conduction edge over the channel's valence edge is 0.13 eV above one group's measured value, and the barrier for holes is 0.88 eV above one group's measured value. This design may miss by another amount.", "quench_ps": 13.8, "partly_crystallised": false, "strongest_bragg_peak_of_the_cations": 0.302, "barriers_ev": {"electrons": 1.855, "holes": 3.251}, "r2scan_gap_at_one_k_point_ev": 2.216, "largest_force_left_ev_angstrom": 0.056, "structure_from_learned_potential": {"lattice_angstrom": [[9.228, 5.328, 0.0], [-9.228, 5.328, 0.0], [0.0, 0.0, 44.667]], "sites_fractional": [["Si", 0.999, 0.4998, 0.6139], ["Si", 0.1649, 0.8353, 0.6151], ["Si", 0.988, 0.9957, 0.6155], ["Si", 0.163, 0.3321, 0.6136], ["Si", 0.3266, 0.6607, 0.6141], ["Si", 0.336, 0.172, 0.6146], ["Si", 0.498, 0.498, 0.6101], ["Si", 0.661, 0.8291, 0.6106], ["Si", 0.5019, 0.9994, 0.6141], ["Si", 0.6583, 0.3314, 0.6132], ["Si", 0.8303, 0.6642, 0.6121], ["Si", 0.8263, 0.1721, 0.6132], ["C", 0.1639, 0.6682, 0.6001], ["C", 0.3334, 0.0008, 0.6015], ["C", 0.1607, 0.1622, 0.6021], ["C", 0.3291, 0.4977, 0.5988], ["C", 0.493, 0.8287, 0.5998], ["C", 0.4967, 0.3322, 0.5972], ["C", 0.666, 0.6657, 0.5977], ["C", 0.8283, 0.0025, 0.5998], ["C", 0.6612, 0.1667, 0.5986], ["C", 0.8312, 0.4972, 0.6002], ["C", 0.9978, 0.8347, 0.6005], ["C", 0.997, 0.333, 0.5995], ["Si", 0.1662, 0.6672, 0.5575], ["Si", 0.3336, 0.0003, 0.558], ["Si", 0.1654, 0.1656, 0.5581], ["Si", 0.3321, 0.4995, 0.5568], ["Si", 0.498, 0.8322, 0.5571], ["Si", 0.4994, 0.3326, 0.5562], ["Si", 0.6669, 0.6664, 0.5561], ["Si", 0.8332, 0.0012, 0.5572], ["Si", 0.6655, 0.1667, 0.5569], ["Si", 0.8331, 0.4992, 0.5573], ["Si", 0.0001, 0.8341, 0.5576], ["Si", 0.9994, 0.3333, 0.5572], ["C", 0.1667, 0.5, 0.5432], ["C", 0.3333, 0.8333, 0.5432], ["C", 0.1667, 1.0, 0.5432], ["C", 0.3333, 0.3333, 0.5432], ["C", 0.5, 0.6667, 0.5432], ["C", 0.5, 0.1667, 0.5432], ["C", 0.6667, 0.5, 0.5432], ["C", 0.8333, 0.8333, 0.5432], ["C", 0.6667, 1.0, 0.5432], ["C", 0.8333, 0.3333, 0.5432], ["C", 0.0, 0.6667, 0.5432], ["C", 0.0, 0.1667, 0.5432], ["Si", 0.1667, 0.5, 0.5008], ["Si", 0.3333, 0.8333, 0.5008], ["Si", 0.1667, 1.0, 0.5008], ["Si", 0.3333, 0.3333, 0.5008], ["Si", 0.5, 0.6667, 0.5008], ["Si", 0.5, 0.1667, 0.5008], ["Si", 0.6667, 0.5, 0.5008], ["Si", 0.8333, 0.8333, 0.5008], ["Si", 0.6667, 1.0, 0.5008], ["Si", 0.8333, 0.3333, 0.5008], ["Si", 0.0, 0.6667, 0.5008], ["Si", 0.0, 0.1667, 0.5008], ["C", 0.1667, 0.6667, 0.4867], ["C", 0.3333, 0.0, 0.4867], ["C", 0.1667, 0.1667, 0.4867], ["C", 0.3333, 0.5, 0.4867], ["C", 0.5, 0.8333, 0.4867], ["C", 0.5, 0.3333, 0.4867], ["C", 0.6667, 0.6667, 0.4867], ["C", 0.8333, 0.0, 0.4867], ["C", 0.6667, 0.1667, 0.4867], ["C", 0.8333, 0.5, 0.4867], ["C", 0.0, 0.8333, 0.4867], ["C", 0.0, 0.3333, 0.4867], ["Si", 0.1667, 0.6667, 0.4444], ["Si", 0.3333, 0.0, 0.4444], ["Si", 0.1667, 0.1667, 0.4444], ["Si", 0.3333, 0.5, 0.4444], ["Si", 0.5, 0.8333, 0.4444], ["Si", 0.5, 0.3333, 0.4444], ["Si", 0.6667, 0.6667, 0.4444], ["Si", 0.8333, 0.0, 0.4444], ["Si", 0.6667, 0.1667, 0.4444], ["Si", 0.8333, 0.5, 0.4444], ["Si", 0.0, 0.8333, 0.4444], ["Si", 0.0, 0.3333, 0.4444], ["C", 1.0, 0.5, 0.4304], ["C", 0.1667, 0.8333, 0.4304], ["C", 0.0, 0.0, 0.4304], ["C", 0.1667, 0.3333, 0.4304], ["C", 0.3333, 0.6667, 0.4304], ["C", 0.3333, 0.1667, 0.4304], ["C", 0.5, 0.5, 0.4304], ["C", 0.6667, 0.8333, 0.4304], ["C", 0.5, 1.0, 0.4304], ["C", 0.6667, 0.3333, 0.4304], ["C", 0.8333, 0.6667, 0.4304], ["C", 0.8333, 0.1667, 0.4304], ["Si", 1.0, 0.5, 0.388], ["Si", 0.1667, 0.8333, 0.388], ["Si", 0.0, 0.0, 0.388], ["Si", 0.1667, 0.3333, 0.388], ["Si", 0.3333, 0.6667, 0.388], ["Si", 0.3333, 0.1667, 0.388], ["Si", 0.5, 0.5, 0.388], ["Si", 0.6667, 0.8333, 0.388], ["Si", 0.5, 1.0, 0.388], ["Si", 0.6667, 0.3333, 0.388], ["Si", 0.8333, 0.6667, 0.388], ["Si", 0.8333, 0.1667, 0.388], ["C", 0.1667, 0.6667, 0.3739], ["C", 0.3333, 0.0, 0.3739], ["C", 0.1667, 0.1667, 0.3739], ["C", 0.3333, 0.5, 0.3739], ["C", 0.5, 0.8333, 0.3739], ["C", 0.5, 0.3333, 0.3739], ["C", 0.6667, 0.6667, 0.3739], ["C", 0.8333, 0.0, 0.3739], ["C", 0.6667, 0.1667, 0.3739], ["C", 0.8333, 0.5, 0.3739], ["C", 0.0, 0.8333, 0.3739], ["C", 0.0, 0.3333, 0.3739], ["H", 0.1667, 0.6667, 0.35], ["H", 0.3333, 0.0, 0.35], ["H", 0.1667, 0.1667, 0.35], ["H", 0.3333, 0.5, 0.35], ["H", 0.5, 0.8333, 0.35], ["H", 0.5, 0.3333, 0.35], ["H", 0.6667, 0.6667, 0.35], ["H", 0.8333, 0.0, 0.35], ["H", 0.6667, 0.1667, 0.35], ["H", 0.8333, 0.5, 0.35], ["H", 0.0, 0.8333, 0.35], ["H", 0.0, 0.3333, 0.35], ["Si", 0.9989, 0.5004, 0.0002], ["Si", 0.1697, 0.8402, 0.9991], ["Si", 0.0044, 0.0033, 0.0005], ["Si", 0.1643, 0.3406, 0.9975], ["Si", 0.3433, 0.6743, 0.9971], ["Si", 0.3358, 0.1714, 0.001], ["Si", 0.5138, 0.5063, 0.9978], ["Si", 0.6767, 0.839, 0.9995], ["Si", 0.5028, 0.0039, 0.0016], ["Si", 0.6694, 0.3345, 0.0014], ["Si", 0.8376, 0.6703, 0.0014], ["Si", 0.8314, 0.168, 0.001], ["C", 0.1713, 0.6712, 0.0116], ["C", 0.3351, 0.003, 0.0146], ["C", 0.1682, 0.1735, 0.0133], ["C", 0.3388, 0.5036, 0.0109], ["C", 0.5061, 0.8371, 0.0134], ["C", 0.503, 0.3363, 0.0139], ["C", 0.6714, 0.672, 0.0148], ["C", 0.8396, 0.0055, 0.0141], ["C", 0.6683, 0.1688, 0.0161], ["C", 0.8347, 0.5018, 0.0149], ["C", 0.0044, 0.8379, 0.0147], ["C", 0.9996, 0.3347, 0.0144], ["Si", 0.1679, 0.6678, 0.0553], ["Si", 0.3334, 0.0002, 0.0566], ["Si", 0.1666, 0.1684, 0.056], ["Si", 0.3344, 0.5007, 0.0549], ["Si", 0.5009, 0.8333, 0.056], ["Si", 0.5004, 0.334, 0.0563], ["Si", 0.6669, 0.6674, 0.0564], ["Si", 0.8346, 0.0009, 0.0565], ["Si", 0.667, 0.1671, 0.0573], ["Si", 0.8334, 0.5, 0.0567], ["Si", 0.0009, 0.8343, 0.0566], ["Si", 1.0, 0.3333, 0.0564], ["C", 0.1667, 0.5, 0.0703], ["C", 0.3333, 0.8333, 0.0703], ["C", 0.1667, 1.0, 0.0703], ["C", 0.3333, 0.3333, 0.0703], ["C", 0.5, 0.6667, 0.0703], ["C", 0.5, 0.1667, 0.0703], ["C", 0.6667, 0.5, 0.0703], ["C", 0.8333, 0.8333, 0.0703], ["C", 0.6667, 1.0, 0.0703], ["C", 0.8333, 0.3333, 0.0703], ["C", 0.0, 0.6667, 0.0703], ["C", 0.0, 0.1667, 0.0703], ["Si", 0.1667, 0.5, 0.1127], ["Si", 0.3333, 0.8333, 0.1127], ["Si", 0.1667, 1.0, 0.1127], ["Si", 0.3333, 0.3333, 0.1127], ["Si", 0.5, 0.6667, 0.1127], ["Si", 0.5, 0.1667, 0.1127], ["Si", 0.6667, 0.5, 0.1127], ["Si", 0.8333, 0.8333, 0.1127], ["Si", 0.6667, 1.0, 0.1127], ["Si", 0.8333, 0.3333, 0.1127], ["Si", 0.0, 0.6667, 0.1127], ["Si", 0.0, 0.1667, 0.1127], ["C", 0.1667, 0.6667, 0.1269], ["C", 0.3333, 0.0, 0.1269], ["C", 0.1667, 0.1667, 0.1269], ["C", 0.3333, 0.5, 0.1269], ["C", 0.5, 0.8333, 0.1269], ["C", 0.5, 0.3333, 0.1269], ["C", 0.6667, 0.6667, 0.1269], ["C", 0.8333, 0.0, 0.1269], ["C", 0.6667, 0.1667, 0.1269], ["C", 0.8333, 0.5, 0.1269], ["C", 0.0, 0.8333, 0.1269], ["C", 0.0, 0.3333, 0.1269], ["Si", 0.1667, 0.6667, 0.1691], ["Si", 0.3333, 0.0, 0.1691], ["Si", 0.1667, 0.1667, 0.1691], ["Si", 0.3333, 0.5, 0.1691], ["Si", 0.5, 0.8333, 0.1691], ["Si", 0.5, 0.3333, 0.1691], ["Si", 0.6667, 0.6667, 0.1691], ["Si", 0.8333, 0.0, 0.1691], ["Si", 0.6667, 0.1667, 0.1691], ["Si", 0.8333, 0.5, 0.1691], ["Si", 0.0, 0.8333, 0.1691], ["Si", 0.0, 0.3333, 0.1691], ["C", 1.0, 0.5, 0.1831], ["C", 0.1667, 0.8333, 0.1831], ["C", 0.0, 0.0, 0.1831], ["C", 0.1667, 0.3333, 0.1831], ["C", 0.3333, 0.6667, 0.1831], ["C", 0.3333, 0.1667, 0.1831], ["C", 0.5, 0.5, 0.1831], ["C", 0.6667, 0.8333, 0.1831], ["C", 0.5, 1.0, 0.1831], ["C", 0.6667, 0.3333, 0.1831], ["C", 0.8333, 0.6667, 0.1831], ["C", 0.8333, 0.1667, 0.1831], ["Si", 1.0, 0.5, 0.2255], ["Si", 0.1667, 0.8333, 0.2255], ["Si", 0.0, 0.0, 0.2255], ["Si", 0.1667, 0.3333, 0.2255], ["Si", 0.3333, 0.6667, 0.2255], ["Si", 0.3333, 0.1667, 0.2255], ["Si", 0.5, 0.5, 0.2255], ["Si", 0.6667, 0.8333, 0.2255], ["Si", 0.5, 1.0, 0.2255], ["Si", 0.6667, 0.3333, 0.2255], ["Si", 0.8333, 0.6667, 0.2255], ["Si", 0.8333, 0.1667, 0.2255], ["C", 0.1667, 0.6667, 0.2396], ["C", 0.3333, 0.0, 0.2396], ["C", 0.1667, 0.1667, 0.2396], ["C", 0.3333, 0.5, 0.2396], ["C", 0.5, 0.8333, 0.2396], ["C", 0.5, 0.3333, 0.2396], ["C", 0.6667, 0.6667, 0.2396], ["C", 0.8333, 0.0, 0.2396], ["C", 0.6667, 0.1667, 0.2396], ["C", 0.8333, 0.5, 0.2396], ["C", 0.0, 0.8333, 0.2396], ["C", 0.0, 0.3333, 0.2396], ["H", 0.1667, 0.6667, 0.2636], ["H", 0.3333, 0.0, 0.2636], ["H", 0.1667, 0.1667, 0.2636], ["H", 0.3333, 0.5, 0.2636], ["H", 0.5, 0.8333, 0.2636], ["H", 0.5, 0.3333, 0.2636], ["H", 0.6667, 0.6667, 0.2636], ["H", 0.8333, 0.0, 0.2636], ["H", 0.6667, 0.1667, 0.2636], ["H", 0.8333, 0.5, 0.2636], ["H", 0.0, 0.8333, 0.2636], ["H", 0.0, 0.3333, 0.2636], ["O", 0.1511, 0.1296, 0.746], ["Si", 0.4904, 0.2444, 0.8619], ["Si", 0.6582, 0.1656, 0.951], ["O", 0.6699, 0.3141, 0.9647], ["Ta", 0.8894, 0.5047, 0.7765], ["O", 0.6604, 0.8203, 0.6468], ["O", 0.8998, 0.1379, 0.7637], ["O", 0.4848, 0.9261, 0.7409], ["O", 0.9573, 0.6504, 0.8042], ["Ta", 0.8327, 0.364, 0.8856], ["O", 0.7984, 0.7626, 0.7887], ["O", 0.805, 0.7711, 0.9141], ["O", 0.8323, 0.6649, 0.6485], ["O", 0.4219, 0.6106, 0.9064], ["O", 0.1289, 0.1289, 0.8583], ["Si", 0.1505, 0.8323, 0.6881], ["O", 0.7495, 0.0063, 0.6893], ["Si", 0.6707, 0.0893, 0.6725], ["O", 0.1687, 0.568, 0.9216], ["O", 0.3646, 0.2563, 0.7047], ["O", 0.1584, 0.3489, 0.6503], ["Si", 0.5505, 0.4953, 0.8316], ["O", 0.7497, 0.162, 0.8641], ["Si", 0.7826, 0.1725, 0.7792], ["O", 0.7064, 0.4875, 0.6955], ["O", 0.3017, 0.6322, 0.6509], ["O", 0.7116, 0.8574, 0.964], ["O", 0.8655, 0.3372, 0.794], ["O", 0.1442, 0.469, 0.701], ["Si", 0.6606, 0.6239, 0.7737], ["O", 0.5166, 0.0241, 0.9652], ["Ta", 0.5422, 0.9886, 0.888], ["O", 0.9467, 0.9735, 0.653], ["O", 0.556, 0.514, 0.963], ["O", 0.8217, 0.5031, 0.9147], ["O", 0.0906, 0.1484, 0.8013], ["Si", 0.1765, 0.1705, 0.8935], ["O", 0.4542, 0.0763, 0.8645], ["O", 0.5058, 0.4959, 0.6462], ["O", 0.1469, 0.3661, 0.7577], ["O", 0.1391, 0.3518, 0.9612], ["Si", 0.8681, 0.7305, 0.8184], ["Si", 0.1543, 0.4942, 0.7371], ["O", 0.6811, 0.1918, 0.7548], ["Si", 0.3858, 0.7814, 0.7221], ["O", 0.7554, 0.76, 0.6937], ["Si", 0.7229, 0.0406, 0.8394], ["Si", 0.158, 0.4892, 0.665], ["O", 0.1976, 0.0472, 0.9137], ["O", 0.1779, 0.978, 0.7042], ["O", 0.9378, 0.3189, 0.9165], ["O", 0.3026, 0.643, 0.7441], ["Ta", 0.8344, 0.9485, 0.9282], ["O", 0.8457, 0.6673, 0.9658], ["Si", 0.1805, 0.0176, 0.9487], ["Si", 0.06, 0.4225, 0.9397], ["O", 0.3902, 0.8353, 0.9087], ["Si", 0.3394, 0.6761, 0.9245], ["O", 0.9845, 0.7105, 0.6976], ["Si", 0.022, 0.0489, 0.8317], ["Si", 0.2706, 0.1187, 0.7251], ["O", 0.2661, 0.7906, 0.7015], ["Si", 0.5405, 0.0947, 0.7342], ["O", 0.5302, 0.0004, 0.6506], ["O", 0.5774, 0.9039, 0.853], ["O", 0.5564, 0.4824, 0.9064], ["O", 0.8005, 0.1546, 0.964], ["O", 0.0219, 0.5261, 0.7468], ["O", 0.9579, 0.4741, 0.8591], ["O", 0.174, 0.8719, 0.9625], ["O", 0.5306, 0.5407, 0.7971], ["O", 0.1636, 0.841, 0.652], ["Si", 0.8247, 0.6415, 0.6838], ["O", 0.2329, 0.3429, 0.9021], ["O", 0.9881, 0.4822, 0.9645], ["O", 0.3592, 0.203, 0.6501], ["O", 0.9952, 0.8831, 0.8301], ["O", 0.3681, 0.6946, 0.961], ["O", 0.3159, 0.158, 0.9646], ["O", 0.6865, 0.0653, 0.8051], ["O", 0.45, 0.5124, 0.856], ["Ta", 0.5065, 0.3666, 0.6751], ["O", 0.7296, 0.6099, 0.8371], ["O", 0.0213, 0.0028, 0.9624], ["O", 0.6546, 0.3466, 0.8714], ["O", 0.0202, 0.4996, 0.6509], ["O", 0.5012, 0.762, 0.702], ["O", 0.3706, 0.2581, 0.8816], ["O", 0.6173, 0.6836, 0.7452], ["O", 0.6899, 0.957, 0.9084], ["O", 0.628, 0.1591, 0.9159], ["O", 0.9969, 0.0891, 0.9075], ["Si", 0.4049, 0.4582, 0.8917], ["O", 0.4009, 0.1097, 0.7427], ["O", 0.8605, 0.02, 0.8362], ["Ta", 0.717, 0.5782, 0.9314], ["Si", 0.7908, 0.9034, 0.6701], ["O", 0.6391, 0.3288, 0.6492], ["O", 0.603, 0.1409, 0.6998], ["O", 0.8073, 0.187, 0.6498], ["Si", 0.0744, 0.1945, 0.7676], ["Si", 0.5785, 0.6704, 0.7103], ["O", 0.727, 0.5153, 0.7639], ["O", 0.4994, 0.3228, 0.829], ["O", 0.4828, 0.5123, 0.6993]]}, "structure_after_r2scan": {"lattice_angstrom": [[9.228, 5.328, 0.0], [-9.228, 5.328, 0.0], [0.0, 0.0, 44.667]], "sites_fractional": [["Si", 0.9985, 0.4976, 0.6139], ["Si", 0.1649, 0.8329, 0.615], ["Si", 0.9876, 0.9933, 0.6155], ["Si", 0.1625, 0.3299, 0.6134], ["Si", 0.326, 0.6584, 0.6142], ["Si", 0.3349, 0.1703, 0.6145], ["Si", 0.4981, 0.4967, 0.6103], ["Si", 0.6607, 0.8271, 0.6108], ["Si", 0.5018, 0.9976, 0.6142], ["Si", 0.6582, 0.3292, 0.6132], ["Si", 0.8304, 0.6625, 0.6121], ["Si", 0.826, 0.1695, 0.6133], ["C", 0.1636, 0.6664, 0.6001], ["C", 0.3331, 0.9994, 0.6017], ["C", 0.1599, 0.1603, 0.6019], ["C", 0.3293, 0.4961, 0.5988], ["C", 0.4928, 0.8269, 0.6], ["C", 0.4965, 0.3308, 0.5972], ["C", 0.666, 0.6644, 0.5978], ["C", 0.828, 0.0005, 0.5998], ["C", 0.6613, 0.1649, 0.5987], ["C", 0.8308, 0.4956, 0.6002], ["C", 0.9979, 0.8329, 0.6006], ["C", 0.9964, 0.3309, 0.5994], ["Si", 0.1662, 0.6668, 0.5576], ["Si", 0.3338, 0.0001, 0.5581], ["Si", 0.1651, 0.1651, 0.5581], ["Si", 0.3323, 0.4993, 0.5569], ["Si", 0.4978, 0.8318, 0.5573], ["Si", 0.4994, 0.3323, 0.5563], ["Si", 0.6668, 0.6661, 0.5562], ["Si", 0.8331, 0.0008, 0.5573], ["Si", 0.6654, 0.1664, 0.5569], ["Si", 0.833, 0.4988, 0.5574], ["Si", 0.0001, 0.8338, 0.5576], ["Si", 0.9991, 0.3328, 0.5572], ["C", 0.1667, 0.5, 0.5432], ["C", 0.3333, 0.8333, 0.5432], ["C", 0.1667, 1.0, 0.5432], ["C", 0.3333, 0.3333, 0.5432], ["C", 0.5, 0.6667, 0.5432], ["C", 0.5, 0.1667, 0.5432], ["C", 0.6667, 0.5, 0.5432], ["C", 0.8333, 0.8333, 0.5432], ["C", 0.6667, 1.0, 0.5432], ["C", 0.8333, 0.3333, 0.5432], ["C", 0.0, 0.6667, 0.5432], ["C", 0.0, 0.1667, 0.5432], ["Si", 0.1667, 0.5, 0.5008], ["Si", 0.3333, 0.8333, 0.5008], ["Si", 0.1667, 1.0, 0.5008], ["Si", 0.3333, 0.3333, 0.5008], ["Si", 0.5, 0.6667, 0.5008], ["Si", 0.5, 0.1667, 0.5008], ["Si", 0.6667, 0.5, 0.5008], ["Si", 0.8333, 0.8333, 0.5008], ["Si", 0.6667, 1.0, 0.5008], ["Si", 0.8333, 0.3333, 0.5008], ["Si", 0.0, 0.6667, 0.5008], ["Si", 0.0, 0.1667, 0.5008], ["C", 0.1667, 0.6667, 0.4867], ["C", 0.3333, 0.0, 0.4867], ["C", 0.1667, 0.1667, 0.4867], ["C", 0.3333, 0.5, 0.4867], ["C", 0.5, 0.8333, 0.4867], ["C", 0.5, 0.3333, 0.4867], ["C", 0.6667, 0.6667, 0.4867], ["C", 0.8333, 0.0, 0.4867], ["C", 0.6667, 0.1667, 0.4867], ["C", 0.8333, 0.5, 0.4867], ["C", 0.0, 0.8333, 0.4867], ["C", 0.0, 0.3333, 0.4867], ["Si", 0.1667, 0.6667, 0.4444], ["Si", 0.3333, 0.0, 0.4444], ["Si", 0.1667, 0.1667, 0.4444], ["Si", 0.3333, 0.5, 0.4444], ["Si", 0.5, 0.8333, 0.4444], ["Si", 0.5, 0.3333, 0.4444], ["Si", 0.6667, 0.6667, 0.4444], ["Si", 0.8333, 0.0, 0.4444], ["Si", 0.6667, 0.1667, 0.4444], ["Si", 0.8333, 0.5, 0.4444], ["Si", 0.0, 0.8333, 0.4444], ["Si", 0.0, 0.3333, 0.4444], ["C", 1.0, 0.5, 0.4304], ["C", 0.1667, 0.8333, 0.4304], ["C", 0.0, 0.0, 0.4304], ["C", 0.1667, 0.3333, 0.4304], ["C", 0.3333, 0.6667, 0.4304], ["C", 0.3333, 0.1667, 0.4304], ["C", 0.5, 0.5, 0.4304], ["C", 0.6667, 0.8333, 0.4304], ["C", 0.5, 1.0, 0.4304], ["C", 0.6667, 0.3333, 0.4304], ["C", 0.8333, 0.6667, 0.4304], ["C", 0.8333, 0.1667, 0.4304], ["Si", 1.0, 0.5, 0.388], ["Si", 0.1667, 0.8333, 0.388], ["Si", 0.0, 0.0, 0.388], ["Si", 0.1667, 0.3333, 0.388], ["Si", 0.3333, 0.6667, 0.388], ["Si", 0.3333, 0.1667, 0.388], ["Si", 0.5, 0.5, 0.388], ["Si", 0.6667, 0.8333, 0.388], ["Si", 0.5, 1.0, 0.388], ["Si", 0.6667, 0.3333, 0.388], ["Si", 0.8333, 0.6667, 0.388], ["Si", 0.8333, 0.1667, 0.388], ["C", 0.1667, 0.6667, 0.3739], ["C", 0.3333, 0.0, 0.3739], ["C", 0.1667, 0.1667, 0.3739], ["C", 0.3333, 0.5, 0.3739], ["C", 0.5, 0.8333, 0.3739], ["C", 0.5, 0.3333, 0.3739], ["C", 0.6667, 0.6667, 0.3739], ["C", 0.8333, 0.0, 0.3739], ["C", 0.6667, 0.1667, 0.3739], ["C", 0.8333, 0.5, 0.3739], ["C", 0.0, 0.8333, 0.3739], ["C", 0.0, 0.3333, 0.3739], ["H", 0.1667, 0.6667, 0.35], ["H", 0.3333, 0.0, 0.35], ["H", 0.1667, 0.1667, 0.35], ["H", 0.3333, 0.5, 0.35], ["H", 0.5, 0.8333, 0.35], ["H", 0.5, 0.3333, 0.35], ["H", 0.6667, 0.6667, 0.35], ["H", 0.8333, 0.0, 0.35], ["H", 0.6667, 0.1667, 0.35], ["H", 0.8333, 0.5, 0.35], ["H", 0.0, 0.8333, 0.35], ["H", 0.0, 0.3333, 0.35], ["Si", 0.9993, 0.4992, 0.0003], ["Si", 0.1695, 0.8376, 0.9999], ["Si", 0.0041, 0.0016, 0.0008], ["Si", 0.1641, 0.3386, 0.9978], ["Si", 0.3426, 0.6724, 0.9977], ["Si", 0.3351, 0.1693, 0.0011], ["Si", 0.5125, 0.5043, 0.9978], ["Si", 0.6777, 0.8381, 0.9993], ["Si", 0.5023, 0.0025, 0.0017], ["Si", 0.6685, 0.3328, 0.0014], ["Si", 0.8367, 0.6675, 0.0012], ["Si", 0.8312, 0.1672, 0.0012], ["C", 0.171, 0.6693, 0.012], ["C", 0.3351, 0.0016, 0.0148], ["C", 0.168, 0.1722, 0.0133], ["C", 0.3383, 0.5021, 0.011], ["C", 0.5064, 0.8361, 0.0131], ["C", 0.5023, 0.3347, 0.0138], ["C", 0.671, 0.6703, 0.0145], ["C", 0.8396, 0.0048, 0.0141], ["C", 0.6678, 0.1677, 0.0161], ["C", 0.8346, 0.5001, 0.0147], ["C", 0.0031, 0.8353, 0.0146], ["C", 0.9996, 0.3337, 0.0145], ["Si", 0.1678, 0.6673, 0.0555], ["Si", 0.3335, 0.0, 0.0566], ["Si", 0.1664, 0.1682, 0.056], ["Si", 0.3344, 0.5002, 0.0549], ["Si", 0.5012, 0.8332, 0.0558], ["Si", 0.5002, 0.3336, 0.0562], ["Si", 0.6669, 0.6672, 0.0562], ["Si", 0.8347, 0.0008, 0.0564], ["Si", 0.6669, 0.167, 0.0572], ["Si", 0.8333, 0.4995, 0.0566], ["Si", 0.0004, 0.8336, 0.0565], ["Si", 0.9998, 0.3329, 0.0564], ["C", 0.1667, 0.5, 0.0703], ["C", 0.3333, 0.8333, 0.0703], ["C", 0.1667, 1.0, 0.0703], ["C", 0.3333, 0.3333, 0.0703], ["C", 0.5, 0.6667, 0.0703], ["C", 0.5, 0.1667, 0.0703], ["C", 0.6667, 0.5, 0.0703], ["C", 0.8333, 0.8333, 0.0703], ["C", 0.6667, 1.0, 0.0703], ["C", 0.8333, 0.3333, 0.0703], ["C", 0.0, 0.6667, 0.0703], ["C", 0.0, 0.1667, 0.0703], ["Si", 0.1667, 0.5, 0.1127], ["Si", 0.3333, 0.8333, 0.1127], ["Si", 0.1667, 1.0, 0.1127], ["Si", 0.3333, 0.3333, 0.1127], ["Si", 0.5, 0.6667, 0.1127], ["Si", 0.5, 0.1667, 0.1127], ["Si", 0.6667, 0.5, 0.1127], ["Si", 0.8333, 0.8333, 0.1127], ["Si", 0.6667, 1.0, 0.1127], ["Si", 0.8333, 0.3333, 0.1127], ["Si", 0.0, 0.6667, 0.1127], ["Si", 0.0, 0.1667, 0.1127], ["C", 0.1667, 0.6667, 0.1269], ["C", 0.3333, 0.0, 0.1269], ["C", 0.1667, 0.1667, 0.1269], ["C", 0.3333, 0.5, 0.1269], ["C", 0.5, 0.8333, 0.1269], ["C", 0.5, 0.3333, 0.1269], ["C", 0.6667, 0.6667, 0.1269], ["C", 0.8333, 0.0, 0.1269], ["C", 0.6667, 0.1667, 0.1269], ["C", 0.8333, 0.5, 0.1269], ["C", 0.0, 0.8333, 0.1269], ["C", 0.0, 0.3333, 0.1269], ["Si", 0.1667, 0.6667, 0.1691], ["Si", 0.3333, 0.0, 0.1691], ["Si", 0.1667, 0.1667, 0.1691], ["Si", 0.3333, 0.5, 0.1691], ["Si", 0.5, 0.8333, 0.1691], ["Si", 0.5, 0.3333, 0.1691], ["Si", 0.6667, 0.6667, 0.1691], ["Si", 0.8333, 0.0, 0.1691], ["Si", 0.6667, 0.1667, 0.1691], ["Si", 0.8333, 0.5, 0.1691], ["Si", 0.0, 0.8333, 0.1691], ["Si", 0.0, 0.3333, 0.1691], ["C", 1.0, 0.5, 0.1831], ["C", 0.1667, 0.8333, 0.1831], ["C", 0.0, 0.0, 0.1831], ["C", 0.1667, 0.3333, 0.1831], ["C", 0.3333, 0.6667, 0.1831], ["C", 0.3333, 0.1667, 0.1831], ["C", 0.5, 0.5, 0.1831], ["C", 0.6667, 0.8333, 0.1831], ["C", 0.5, 1.0, 0.1831], ["C", 0.6667, 0.3333, 0.1831], ["C", 0.8333, 0.6667, 0.1831], ["C", 0.8333, 0.1667, 0.1831], ["Si", 1.0, 0.5, 0.2255], ["Si", 0.1667, 0.8333, 0.2255], ["Si", 0.0, 0.0, 0.2255], ["Si", 0.1667, 0.3333, 0.2255], ["Si", 0.3333, 0.6667, 0.2255], ["Si", 0.3333, 0.1667, 0.2255], ["Si", 0.5, 0.5, 0.2255], ["Si", 0.6667, 0.8333, 0.2255], ["Si", 0.5, 1.0, 0.2255], ["Si", 0.6667, 0.3333, 0.2255], ["Si", 0.8333, 0.6667, 0.2255], ["Si", 0.8333, 0.1667, 0.2255], ["C", 0.1667, 0.6667, 0.2396], ["C", 0.3333, 0.0, 0.2396], ["C", 0.1667, 0.1667, 0.2396], ["C", 0.3333, 0.5, 0.2396], ["C", 0.5, 0.8333, 0.2396], ["C", 0.5, 0.3333, 0.2396], ["C", 0.6667, 0.6667, 0.2396], ["C", 0.8333, 0.0, 0.2396], ["C", 0.6667, 0.1667, 0.2396], ["C", 0.8333, 0.5, 0.2396], ["C", 0.0, 0.8333, 0.2396], ["C", 0.0, 0.3333, 0.2396], ["H", 0.1667, 0.6667, 0.2636], ["H", 0.3333, 0.0, 0.2636], ["H", 0.1667, 0.1667, 0.2636], ["H", 0.3333, 0.5, 0.2636], ["H", 0.5, 0.8333, 0.2636], ["H", 0.5, 0.3333, 0.2636], ["H", 0.6667, 0.6667, 0.2636], ["H", 0.8333, 0.0, 0.2636], ["H", 0.6667, 0.1667, 0.2636], ["H", 0.8333, 0.5, 0.2636], ["H", 0.0, 0.8333, 0.2636], ["H", 0.0, 0.3333, 0.2636], ["O", 0.1533, 0.1187, 0.7452], ["Si", 0.4916, 0.2248, 0.8606], ["Si", 0.6577, 0.1631, 0.951], ["O", 0.6673, 0.312, 0.9643], ["Ta", 0.8825, 0.4794, 0.7768], ["O", 0.6607, 0.8175, 0.6471], ["O", 0.8986, 0.1186, 0.7634], ["O", 0.4834, 0.9131, 0.7413], ["O", 0.9531, 0.6255, 0.8042], ["Ta", 0.834, 0.3536, 0.8851], ["O", 0.8007, 0.7432, 0.7878], ["O", 0.8014, 0.7572, 0.9135], ["O", 0.834, 0.663, 0.6485], ["O", 0.425, 0.6108, 0.9072], ["O", 0.13, 0.1127, 0.8575], ["Si", 0.1532, 0.8251, 0.6878], ["O", 0.7492, 0.0008, 0.6896], ["Si", 0.6706, 0.0837, 0.6727], ["O", 0.17, 0.5615, 0.9212], ["O", 0.3781, 0.2473, 0.7059], ["O", 0.1575, 0.3444, 0.6501], ["Si", 0.5507, 0.4813, 0.8317], ["O", 0.7595, 0.152, 0.8637], ["Si", 0.7828, 0.1529, 0.7798], ["O", 0.7076, 0.4847, 0.6954], ["O", 0.2997, 0.6276, 0.6509], ["O", 0.7179, 0.8564, 0.9638], ["O", 0.8682, 0.3167, 0.7949], ["O", 0.1418, 0.46, 0.7007], ["Si", 0.6594, 0.6047, 0.7737], ["O", 0.5161, 0.0232, 0.9653], ["Ta", 0.5486, 0.9793, 0.8882], ["O", 0.9463, 0.97, 0.653], ["O", 0.5529, 0.5109, 0.9628], ["O", 0.8186, 0.4906, 0.9141], ["O", 0.0924, 0.1328, 0.8005], ["Si", 0.1897, 0.157, 0.8921], ["O", 0.4673, 0.0605, 0.8612], ["O", 0.5091, 0.4948, 0.6463], ["O", 0.1439, 0.3507, 0.7569], ["O", 0.1389, 0.3483, 0.9613], ["Si", 0.8694, 0.7127, 0.8179], ["Si", 0.1513, 0.4805, 0.7369], ["O", 0.6824, 0.1771, 0.7556], ["Si", 0.3838, 0.7689, 0.7223], ["O", 0.7554, 0.7544, 0.6936], ["Si", 0.7281, 0.0254, 0.8399], ["Si", 0.1563, 0.484, 0.6648], ["O", 0.1959, 0.0299, 0.9142], ["O", 0.1858, 0.9727, 0.7036], ["O", 0.9403, 0.3134, 0.9165], ["O", 0.2997, 0.6296, 0.7441], ["Ta", 0.8414, 0.9389, 0.9277], ["O", 0.843, 0.6596, 0.9653], ["Si", 0.1807, 0.0104, 0.9493], ["Si", 0.0596, 0.4185, 0.9401], ["O", 0.3913, 0.832, 0.9094], ["Si", 0.3388, 0.6742, 0.9253], ["O", 0.9862, 0.7065, 0.6974], ["Si", 0.0249, 0.0321, 0.8309], ["Si", 0.2762, 0.1094, 0.7255], ["O", 0.2649, 0.779, 0.7016], ["Si", 0.5408, 0.0823, 0.735], ["O", 0.5299, 0.9974, 0.6508], ["O", 0.5869, 0.8889, 0.8546], ["O", 0.552, 0.4677, 0.9061], ["O", 0.8001, 0.1559, 0.9643], ["O", 0.0168, 0.5078, 0.7469], ["O", 0.9598, 0.4678, 0.8591], ["O", 0.1739, 0.8659, 0.9632], ["O", 0.53, 0.5286, 0.7975], ["O", 0.1653, 0.8357, 0.6518], ["Si", 0.8263, 0.6377, 0.6836], ["O", 0.245, 0.3313, 0.9004], ["O", 0.9899, 0.4813, 0.9644], ["O", 0.3555, 0.2013, 0.6501], ["O", 0.9985, 0.8661, 0.8288], ["O", 0.366, 0.6906, 0.9614], ["O", 0.3141, 0.1531, 0.9646], ["O", 0.6861, 0.0451, 0.8055], ["O", 0.4512, 0.5008, 0.8562], ["Ta", 0.5064, 0.3615, 0.6749], ["O", 0.7297, 0.5962, 0.8371], ["O", 0.022, 0.9982, 0.9625], ["O", 0.6548, 0.3324, 0.8706], ["O", 0.0187, 0.495, 0.6509], ["O", 0.5016, 0.7522, 0.7025], ["O", 0.3669, 0.2178, 0.8809], ["O", 0.6183, 0.6663, 0.745], ["O", 0.6962, 0.9524, 0.9091], ["O", 0.6317, 0.1527, 0.9154], ["O", 0.0027, 0.0775, 0.9067], ["Si", 0.4095, 0.4637, 0.8923], ["O", 0.4013, 0.0963, 0.7443], ["O", 0.8632, 0.0018, 0.8356], ["Ta", 0.7143, 0.5657, 0.9316], ["Si", 0.7908, 0.8987, 0.6703], ["O", 0.6385, 0.3231, 0.6494], ["O", 0.6033, 0.1319, 0.7006], ["O", 0.807, 0.1819, 0.65], ["Si", 0.0742, 0.1796, 0.7672], ["Si", 0.5783, 0.66, 0.7104], ["O", 0.7194, 0.4903, 0.7645], ["O", 0.4987, 0.3093, 0.8285], ["O", 0.4782, 0.5023, 0.6992]]}, "definitions": "The barrier for holes is the channel's valence edge less the insulator's, and that for electrons is the insulator's conduction edge less the channel's. By our own rule, the glass's valence edge passes over one filled level for every 20 anions, which in oxides usually puts it 0.2 to 0.7 eV under the highest, and with nitrogen can put it further. Its conduction edge passes over up to as many empty levels that are spread over fewer than ten atoms.", "run_times": ["r²SCAN and HSE06 on the channel's crystal (8 atoms): 8 s on 16 vCPUs (Intel Xeon).", "melt, quench and vibrations of the glass with PET-MAD, 6 runs (124 atoms): 1,035 to 2,204 s each on 4 vCPUs (AMD EPYC, Intel Xeon).", "r²SCAN relaxation of the glass in the DFT code, 6 runs (124 atoms): 179 to 843 s each on 16 vCPUs (AMD EPYC).", "levels of the glass in the DFT code, once with HSE06 and twice with dielectric-dependent PBE0, 6 runs (124 atoms): 319 to 1,192 s each on 16 vCPUs (AMD EPYC, Intel Xeon).", "melt and quench of the insulator on the channel with PET-MAD, 10 runs (273 atoms): 682 to 2,113 s each on 16 vCPUs (AMD EPYC, Intel Xeon).", "r²SCAN relaxation of the stack in the DFT code, 10 runs (369 atoms): 154 to 502 s each on 16 vCPUs (AMD EPYC, Intel Xeon)."]}